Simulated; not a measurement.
{"formula": "Ag2HgGeSe2S2", "space_group": "Fmm2", "property": "effective masses", "method": {"name": "r²SCAN+rVV10 without spin–orbit coupling or phonons, as the bare bands' conductivity masses, averaged over each edge's carriers at 300 K", "program": "The DFT code and BoltzTraP2 26.3.1"}, "notes": ["A carrier's mass is the harmonic mean over directions.", "The distance to the next band is the least at one k-point, among the states within 0.1 eV of the edge.", "A density-of-states mass gives the effective density of states at 300 K, and can lie under the conductivity mass where a band isn't parabolic.", "Spin–orbit coupling on its heavy atoms can change the masses markedly.", "The remaining notes are on the crystal's structure and ground state.", "The ground state's two gaps alone don't show whether spin–orbit coupling has inverted the bands.", "r²SCAN+rVV10 puts Cu's and Ag's filled d levels too high, so such a compound's gap is typically 0.6 to 1.1 eV too narrow, and can close."], "caution": "Some of these results are doubtful; see the notes after them.", "structure": {"cell": {"a": 8.002, "b": 8.258, "c": 11.813}, "sites": [["Ag", "8b", 0.25, 0.25, 0], ["Hg", "4a", 0, 0, 0.2386], ["Ge", "4a", 0, 0, 0.731], ["Se", "8c", 0, 0.2259, 0.855], ["S", "8d", 0.2242, 0, 0.6176]], "relaxed_in": "r²SCAN+rVV10", "starting_structure": "a calculated one from the Open Quantum Materials Database"}, "values": {"electron_mass_mₑ": 0.073, "electron_masses_by_direction_mₑ": {"along b": 0.061, "along a": 0.066, "along c": 0.1}, "electron_density_of_states_mass_mₑ": 0.064, "effective_density_of_conduction_states_at_300_K_per_cm3": 4.1e+17, "conduction_bottom_at": "Γ", "distance_to_the_next_conduction_band_eV": 2.39, "hole_mass_mₑ": 0.75, "hole_masses_by_direction_mₑ": {"along a": 0.34, "along c": 1.8, "along b": 2.1}, "hole_density_of_states_mass_mₑ": 2.0, "effective_density_of_valence_states_at_300_K_per_cm3": 7.3e+19, "valence_top_at": "Γ", "distance_to_the_next_valence_band_eV": 0.0}, "ground_state": {"method": "r²SCAN+rVV10", "program": "dft", "energy_above_hull_meV_per_atom": 26, "magnetic_order": "none"}, "notes_on_the_results": {"notes": ["The gap of these bands, 0.21 eV, is well under HSE06's with spin–orbit coupling, 0.79, so a light band's mass is probably too light."], "on_the_method": {"known_error": "These bands' gap is far from HSE06's, which our tests don't cover, and a light band's mass can then be off by a factor of two or more."}}, "run_times": {"this_property": ["r²SCAN+rVV10 single point with band energies, 2 runs (8 atoms, 128 k-points): 14 s (bands at 1 k-point) and 37 s (bands at 48 k-points) on 4 vCPUs.", "r²SCAN+rVV10 single point with band energies, 5 runs (8 atoms, 128 k-points): from 32 s (bands at 249 k-points) to 48 s (bands at 278 k-points) on 16 vCPUs (AMD EPYC), summing to 3.1 min.", "BoltzTraP2, band interpolation and Boltzmann transport (8 atoms, 4 bands, 791 irreducible k-points): 17 s on 4 vCPUs (AMD EPYC).", "Together these used 54 vCPU-minutes."]}}